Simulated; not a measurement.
{"formula": "Rb2EuMgBi2", "space_group": "P-4m2", "property": "relaxed structure and formation energy", "method": {"name": "r²SCAN+rVV10", "program": "dft"}, "notes": ["A learned potential took the relaxation's first steps, and DFT finished it. No distortion of lower symmetry was looked for, except any that an order of spins or orbitals brings, so the crystal may be unstable against one.", "The values with spin–orbit coupling rest on a further run, with no atom moved and the spins started along c. All the others leave it out.", "The hull is built from a list of measured and predicted phases of these elements, in the same method. Most of those were relaxed by a learned potential and then loosely by DFT, which in a few left the potential's cell as it was.", "Without spin–orbit coupling, which lowers free atoms of Tl, Pb, Bi and Po, the cohesive energy is too high.", "Our list of phases has no other structure of this formula, so none was compared.", "r²SCAN can make the volume of a compound of divalent Eu 5% too small.", "Its gap is called direct or indirect in the zone of the magnetic cell, which is twice as large as the crystal's primitive cell and folds its bands. r²SCAN puts europium's filled 4f states too high, so the real gap may be much wider than r²SCAN's.", "With spin–orbit coupling a gap in r²SCAN+rVV10 is usually too narrow, so it needn't be nearer the real one than the gap without.", "r²SCAN+rVV10 can choose the wrong magnetic order, or give one to a crystal that really has none."], "structure": {"cell": {"a": 5.234, "c": 8.719}, "sites": [["Rb", "2g", 0, 0.5, 0.3576], ["Eu", "1a", 0, 0, 0], ["Mg", "1b", 0.5, 0.5, 0], ["Bi", "2g", 0, 0.5, 0.7936]], "relaxed_in": "r²SCAN+rVV10", "before_relaxation": {"source": "a calculated one from the Open Quantum Materials Database", "space_group": "P-4m2", "cell": {"a": 5.24, "c": 8.777}, "sites": [["Rb", "2g", 0, 0.5, 0.3552], ["Eu", "1a", 0, 0, 0], ["Mg", "1b", 0.5, 0.5, 0], ["Bi", "2g", 0, 0.5, 0.7936]]}}, "values": {"formation_energy_eV_per_atom": -0.717, "energy_above_hull_meV_per_atom": 6, "cohesive_energy_eV_per_atom": 2.54, "band_gap_eV": 0.17, "gap_is_direct": false, "least_direct_gap_eV": 0.19, "density_g_per_cm3": 5.32, "volume_Å3_per_atom": 39.8, "magnetic_order": "antiferromagnetic", "kind_of_order_is_decided_in_this_method": true, "net_moment_μB_per_formula_unit": 0.0, "formation_energy_with_spin_orbit_eV_per_atom": -0.707, "band_gap_with_spin_orbit_eV": 0.0, "dimensions_of_bonding": 3, "is_polar": false, "nearest_neighbours_Å": {"Eu–Bi": 3.18, "Mg–Bi": 3.18, "Rb–Bi": 3.8}, "neighbours": {"Rb": "5 Bi (1 at 3.80 and 4 at 3.93 Å), 2 Eu at 4.07 Å, 2 Mg at 4.07 Å and 4 Rb at 4.46 Å", "Eu": "4 Bi at 3.18 Å, 4 Mg at 3.70 Å and 4 Rb at 4.07 Å", "Mg": "4 Bi at 3.18 Å, 4 Eu at 3.70 Å and 4 Rb at 4.07 Å", "Bi": "2 Eu at 3.18 Å, 2 Mg at 3.18 Å and 5 Rb (1 at 3.80 and 4 at 3.93 Å)"}, "lowest_mixture_of_other_formulas": [{"formula": "RbMgBi", "space_group": "P4/nmm", "share_of_atoms": 0.5, "formation_energy_eV_per_atom": -0.618, "structure_is_by_analogy": true}, {"formula": "Rb3Bi", "space_group": "Fm-3m", "share_of_atoms": 0.222, "formation_energy_eV_per_atom": -0.48, "structure_is_from": "the Materials Project"}, {"formula": "Eu5Bi3", "space_group": "Pnma", "share_of_atoms": 0.148, "formation_energy_eV_per_atom": -1.081, "structure_is_by_analogy": true}, {"formula": "Eu4Bi3", "space_group": "I-43d", "share_of_atoms": 0.13, "formation_energy_eV_per_atom": -1.138, "structure_is_from": "the Materials Project"}], "energy_above_that_mixture_meV_per_atom": 6}, "notes_on_the_results": {"notes": ["The formation energy is relative to bcc Rb, distorted bcc Eu (antiferromagnetic in r²SCAN+rVV10), hcp Mg and rhombohedral Bi.", "The Eu₅Bi₃ in the mixture lies 10 meV per atom below a measured form, which is in space group P6_3/mcm (COD 4002407).", "With spin–orbit coupling any gap is at most 0.02 eV."], "on_the_method": {"known_error": "On compounds with a large volume per atom in our tests, it missed measured formation enthalpies by 0.06 eV per atom and volumes by 1.7% on average. Its competing phases and elements may have used any of our builds. Put on one zero, their energies agreed within 0.13 meV per atom in nine of ten, but about one magnetic run in fifty ended in another state."}}, "run_times": {"relaxation_and_ground_state": ["The learned potential PET-OMat, first guess at the structure, which DFT may not use (6 atoms): 7 s on 4 vCPUs (AMD EPYC).", "r²SCAN+rVV10 single point, 3 runs (6 atoms, spin-polarised): from 19 s (36 k-points) to 30 s (256 k-points, light settings) on 4 vCPUs (Intel Xeon), summing to 74 s.", "r²SCAN+rVV10 single point, 5 runs (12 atoms, spin-polarised, light settings): from 6 s (128 k-points) to 26 s (96 k-points) on 16 vCPUs, summing to 83 s.", "r²SCAN+rVV10 relaxation, 4 runs (spin-polarised): from 11 s (6 atoms, 400 k-points, 2 steps) to 33 s (6 atoms, 384 k-points, 2 steps) on 16 vCPUs, summing to 77 s.", "r²SCAN+rVV10 single point with band energies, 3 runs (12 atoms, spin-polarised): from 19 s (32 k-points, bands at 10 k-points) to 75 s (200 k-points, bands at 51 k-points) on 16 vCPUs (Intel Xeon), summing to 2.3 min.", "r²SCAN+rVV10+SOC single point with band energies (12 atoms, 32 k-points, bands at 10 k-points): 18 s on 16 vCPUs (AMD EPYC).", "Together these used 89 vCPU-minutes."]}}